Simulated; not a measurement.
{"formula": "KH2PO4", "space_group": "P2_1", "property": "effective masses", "method": {"name": "r²SCAN without spin–orbit coupling or phonons, as the bare bands' conductivity masses, averaged over each edge's carriers at 300 K", "program": "The DFT code and BoltzTraP2 26.3.1", "known_error": "We have no test on bands as narrow as its holes', whose masses depend strongly on the functional, and whose real carriers often hop as small polarons, while in our tests the electrons' masses of 12 semiconductors were 8% off HSE06's."}, "notes": ["A carrier's mass is the harmonic mean over directions.", "The distance to the next band is the least at one k-point, among the states within 0.1 eV of the edge.", "A density-of-states mass gives the effective density of states at 300 K, and can lie under the conductivity mass where a band isn't parabolic.", "Values are capped at 50 mₑ. A heavier mass is only rough, and the interpolation's noise can make it far too light.", "The remaining notes are on the crystal's structure and ground state.", "The gap in r²SCAN is typically 20 to 30% too narrow, by our tests."], "structure": {"cell": {"a": 7.102, "b": 14.664, "c": 7.46, "beta": 92.23}, "sites": [["K", "2a", 0.0731, 0, 0.3589], ["K", "2a", 0.2028, 0.4692, 0.1242], ["K", "2a", 0.3408, 0.2729, 0.7829], ["K", "2a", 0.3715, 0.7629, 0.729], ["H", "2a", 0.0244, 0.8125, 0.4563], ["H", "2a", 0.0248, 0.6704, 0.9377], ["H", "2a", 0.071, 0.0968, 0.7656], ["H", "2a", 0.2362, 0.862, 0.0639], ["H", "2a", 0.3, 0.6091, 0.4382], ["H", "2a", 0.3282, 0.1555, 0.3939], ["H", "2a", 0.4227, 0.0887, 0.0855], ["H", "2a", 0.4445, 0.9414, 0.5824], ["P", "2a", 0.1248, 0.2511, 0.2728], ["P", "2a", 0.177, 0.7413, 0.2366], ["P", "2a", 0.2908, 0.0049, 0.8732], ["P", "2a", 0.4109, 0.5078, 0.6388], ["O", "2a", 0.0084, 0.6712, 0.8026], ["O", "2a", 0.0034, 0.3228, 0.3585], ["O", "2a", 0.0383, 0.8125, 0.316], ["O", "2a", 0.0656, 0.6642, 0.145], ["O", "2a", 0.1552, 0.0468, 0.721], ["O", "2a", 0.1799, 0.9601, 0.0183], ["O", "2a", 0.2383, 0.2032, 0.4355], ["O", "2a", 0.2528, 0.2842, 0.1327], ["O", "2a", 0.2767, 0.5437, 0.4787], ["O", "2a", 0.279, 0.7959, 0.0858], ["O", "2a", 0.297, 0.464, 0.7788], ["O", "2a", 0.3203, 0.708, 0.3762], ["O", "2a", 0.3996, 0.0912, 0.9516], ["O", "2a", 0.4241, 0.9423, 0.7805], ["O", "2a", 0.4612, 0.9326, 0.4478], ["O", "2a", 0.4646, 0.0873, 0.2957]], "relaxed_in": "r²SCAN", "starting_structure": "a measured one, of the deuterated compound, from the Crystallography Open Database"}, "values": {"electron_mass_mₑ": 0.53, "electron_masses_by_direction_mₑ": {"at 10° from a": 0.54, "across that direction": 0.52}, "electron_density_of_states_mass_mₑ": 0.52, "effective_density_of_conduction_states_at_300_K_per_cm3": 9.5e+18, "conduction_bottom_at": "Γ", "distance_to_the_next_conduction_band_eV": 0.6, "hole_mass_mₑ": "over 50", "hole_masses_by_direction_mₑ": {"along b": 44, "at 20° from [10−1]": "over 50", "at 22° from the normal to the bc plane": "over 50"}, "hole_density_of_states_mass_mₑ": 17, "effective_density_of_valence_states_at_300_K_per_cm3": 1.7e+21, "valence_top_at": "Γ", "distance_to_the_next_valence_band_eV": 0.0}, "ground_state": {"method": "r²SCAN", "program": "dft", "energy_above_hull_meV_per_atom": 0, "magnetic_order": "none"}, "notes_on_the_results": {"notes": ["Holes, whose edge lies at Γ: 43.6 mₑ along b, 66 at 20° from [10−1] and 85 at 22° from the normal to the bc plane, with a harmonic mean of 60. Their density-of-states mass, with all bands and valleys, is 16.7 mₑ. At the edge's own wavevector, the next band lies 0.04 eV lower. Among the states within 0.1 eV of the edge, that vertical distance falls to zero."]}, "run_times": {"this_property": ["r²SCAN single point with band energies, 6 runs (64 atoms, 18 k-points): from 58 s (bands at 28 k-points) to 6.6 min (bands at 320 k-points) on 16 vCPUs, summing to 20 min.", "BoltzTraP2, band interpolation and Boltzmann transport (64 atoms, 16 bands, 368 irreducible k-points): 13 s on 4 vCPUs (Intel Xeon).", "Together these used 5.3 vCPU-hours."]}}